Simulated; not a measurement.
{"formula": "BaP10", "space_group": "Cmc2_1", "property": "point defect", "of": {"defect": "interstitial H"}, "method": {"name": "HSE06 supercell at one k-point, with the atoms held where r²SCAN left them after a search in PBEsol, and corrected for its size", "program": "VASP 6.6.1, with our DFT code for the band gap and the permittivities, and pydefect 0.10.1 for the correction", "known_error": "Hydrogen's levels were 0.09 eV from measured ones on average in eight semiconductors."}, "notes": ["Charges from +1 to −1 were calculated, in a supercell of 66 atoms whose images lie 11.7 Å apart. There, at one mean-value k-point, away from Γ, VASP relaxed twelve defect structures with PBEsol, and then, with r²SCAN, the best at each charge that the defect held. A relaxation stops, often at its first step in the second functional, once it is predicted to gain under 4 meV more in the first or 8 meV in the second, and that gain is counted. One that runs out of steps may have up to 50 meV left. The size correction (after Kumagai and Oba) uses a static permittivity of 10.1 to 14.3 by axis.", "Only its likeliest places were calculated, so a lower one may have been missed. Only the nearest neighbours are listed, so longer bonds may be left out.", "The remaining notes are on the crystal's structure and ground state.", "The gap in r²SCAN is typically 20 to 30% too narrow, by our tests."], "structure": {"cell": {"a": 6.485, "b": 12.864, "c": 12.119}, "sites": [["Ba", "4a", 0, 0.1868, 0], ["P", "4a", 0, 0.0682, 0.4482], ["P", "4a", 0, 0.0907, 0.726], ["P", "4a", 0, 0.1879, 0.5779], ["P", "4a", 0, 0.3901, 0.4005], ["P", "4a", 0, 0.4087, 0.2234], ["P", "4a", 0, 0.4471, 0.9404], ["P", "8b", 0.2453, 0.3746, 0.8409], ["P", "8b", 0.2496, 0.0228, 0.1906]], "relaxed_in": "r²SCAN", "starting_structure": "a calculated one from the Materials Project"}, "values": {"host_band_gap_eV": 1.95, "stable_charges": [1, -1], "transition_levels": [{"charges": "+1/-1", "above_valence_band_eV": 1.61, "below_conduction_band_eV": 0.33}]}, "ground_state": {"method": "r²SCAN", "program": "our DFT code", "energy_above_hull_meV_per_atom": 0, "magnetic_order": "none"}, "notes_on_the_results": {"notes": ["VASP then ran HSE06 on three of the defect's structures and on the perfect cell, with the atoms held. Those are the states that were stable in r²SCAN or might become so, and the hybrid hasn't tested any other charge. The valence-band top is the perfect cell's highest level, moved by r²SCAN's step from its k-point to the true top, and the gap of 1.9 eV is HSE06's by our DFT code.", "As the Fermi level rises through the gap, the defect's charge goes from +1 to −1. (+1/−1) lies 1.61 eV above the valence-band top and 0.33 eV below the conduction-band bottom. It takes more than one electron at once (negative U), and there the charge 0 lies 0.24 eV higher by a hydrogen-like estimate.", "Counting from the valence-band top, the study from r²SCAN's energies, in the same gap, has (+1/−1) at 1.61 eV.", "At a charge of +1, it has 1 P at 1.40 Å. At a charge of −1, it has 4 P at 2.01 to 2.14 Å."]}, "run_times": {"this_property": ["Our DFT code, r²SCAN single point (22 atoms, 24 k-points): 17 s on 4 vCPUs (Intel Xeon 6975P-C).", "Our DFT code, HSE06 single point with band energies (22 atoms, 75 k-points, bands at 5 k-points): 7.6 min on 32 vCPUs (Intel Xeon).", "Our DFT code, r²SCAN single point with band energies (22 atoms, 75 k-points, bands at 4 k-points): 14 s on 4 vCPUs (AMD EPYC 9R45).", "Our DFT code, r²SCAN DFPT Γ-point phonons, permittivity and Born charges with their ground state (22 atoms, 48 k-points, further k-points of its own for the field's response): 2.4 min on 16 vCPUs (AMD EPYC).", "pydefect, finite-size charge corrections, 14 runs: 2 to 3 s each on 4 vCPUs, summing to 34 s.", "Its runs, timed or not, include those on the perfect crystal, and the semilocal search for the defect's structures."]}}